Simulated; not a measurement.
{"formula": "C8H8Cl2N4Pd", "space_group": "P-1", "property": "relaxed structure and formation energy", "method": {"name": "r²SCAN+rVV10", "program": "dft", "known_error": "On molecular and organic crystals with hydrogen in our tests, none with a Hubbard U, it put 14 formation energies 0.1 eV per atom below their measured enthalpies, and made volumes 5% too small, on average. Its competing phases and elements may have used any of our builds. Put on one zero, their energies agreed within 0.13 meV per atom in nine of ten, but about one magnetic run in fifty ended in another state."}, "notes": ["The hull is built from a list of measured and predicted phases of these elements, in the same method. Most of those were relaxed by a learned potential and then loosely by DFT, which in a few left the potential's cell as it was.", "In our tests the cohesive energies of 22 transition metals missed by 0.4 eV per atom on average, and a compound carries its elements' errors in proportion.", "The formation energy leaves out zero-point energy, which matters with so much hydrogen.", "The cohesive energy is relative to free atoms, and not to free molecules.", "An organic compound can lie far above the hull and still keep, since its bonds change only over high barriers.", "The groups are judged by their atoms' distances, and leave out bonds to metals.", "A label such as Pd1 counts that element's sites, in the structure's order.", "The formation energy is relative to fcc Pd (ferromagnetic in r²SCAN+rVV10, unlike the real metal; the moments lower that metal by about 10 meV per Pd atom), graphite, N₂ molecules, H₂ molecules and Cl₂ molecules.", "Our list of phases has no other structure of this formula, so none was compared.", "In a crystal of molecules, the gap in r²SCAN+rVV10 was typically 35 to 45% narrower than by G₀W₀ in our tests."], "structure": {"cell": {"a": 7.991, "b": 8.414, "c": 9.478, "alpha": 83.86, "beta": 65.37, "gamma": 62.99}, "sites": [["Pd", "1a", 0, 0, 0], ["Pd", "1g", 0, 0.5, 0.5], ["C", "2i", 0.1626, 0.1263, 0.3859], ["C", "2i", 0.1978, 0.6204, 0.0421], ["C", "2i", 0.2094, 0.5042, 0.7865], ["C", "2i", 0.2547, 0.9409, 0.3859], ["C", "2i", 0.2765, 0.4367, 0.0119], ["C", "2i", 0.2867, 0.9909, 0.6123], ["C", "2i", 0.2814, 0.3763, 0.8801], ["C", "2i", 0.3184, 0.8703, 0.5028], ["N", "2i", 0.1259, 0.7344, 0.9485], ["N", "2i", 0.1354, 0.232, 0.4968], ["N", "2i", 0.1318, 0.6794, 0.8204], ["N", "2i", 0.1967, 0.1678, 0.6098], ["H", "2i", 0.106, 0.1914, 0.2988], ["H", "2i", 0.1896, 0.6787, 0.1424], ["H", "2i", 0.2116, 0.467, 0.6793], ["H", "2i", 0.273, 0.8581, 0.2954], ["H", "2i", 0.3329, 0.3469, 0.0902], ["H", "2i", 0.3358, 0.9457, 0.7065], ["H", "2i", 0.3364, 0.2351, 0.8514], ["H", "2i", 0.3905, 0.7275, 0.5112], ["Cl", "2i", 0.3046, 0.9631, 0.0003], ["Cl", "2i", 0.3235, 0.4886, 0.3625]], "relaxed_in": "r²SCAN+rVV10", "before_relaxation": {"source": "a measured one from the Crystallography Open Database", "space_group": "P-1", "cell": {"a": 7.991, "b": 8.427, "c": 9.617, "alpha": 84.61, "beta": 67.68, "gamma": 63.13}, "sites": [["Pd", "1a", 0, 0, 0], ["Pd", "1g", 0, 0.5, 0.5], ["C", "2i", 0.1642, 0.1253, 0.387], ["C", "2i", 0.1966, 0.6194, 0.0426], ["C", "2i", 0.214, 0.5049, 0.7883], ["C", "2i", 0.256, 0.9408, 0.3877], ["C", "2i", 0.2761, 0.4376, 0.0122], ["C", "2i", 0.2821, 0.9913, 0.6141], ["C", "2i", 0.2855, 0.3765, 0.8812], ["C", "2i", 0.3166, 0.8705, 0.5046], ["N", "2i", 0.1253, 0.7356, 0.9506], ["N", "2i", 0.1348, 0.2325, 0.4964], ["N", "2i", 0.1347, 0.6797, 0.8201], ["N", "2i", 0.1932, 0.1678, 0.6122], ["H", "2i", 0.1215, 0.1763, 0.3068], ["H", "2i", 0.1922, 0.6634, 0.132], ["H", "2i", 0.2226, 0.4643, 0.6958], ["H", "2i", 0.2762, 0.8653, 0.3094], ["H", "2i", 0.3231, 0.3571, 0.0803], ["H", "2i", 0.325, 0.9444, 0.695], ["H", "2i", 0.3382, 0.2527, 0.8548], ["H", "2i", 0.3793, 0.7452, 0.5108], ["Cl", "2i", 0.2995, 0.9673, 0.0039], ["Cl", "2i", 0.314, 0.4896, 0.3668]]}}, "values": {"formation_energy_eV_per_atom": -0.04, "energy_above_hull_meV_per_atom": 332, "cohesive_energy_eV_per_atom": 4.68, "band_gap_eV": 2.42, "gap_is_direct": false, "least_direct_gap_eV": 2.43, "density_g_per_cm3": 2.18, "volume_Å3_per_atom": 11.16, "magnetic_order": "none", "covalent_groups_of_non_metals_per_formula_unit": {"C4H4N2": 2}, "dimensions_of_bonding": 0, "is_polar": false, "nearest_neighbours_Å": {"C–H": 1.08, "N–N": 1.32, "Pd–N": 2.01, "Pd–Cl": 2.31}, "neighbours": {"Pd1 and Pd2": "2 N at 2.01 Å (180° apart) and 2 Cl at 2.31 to 2.32 Å [PdN₂Cl₂ square]", "C1, C2, C3 and C6": "1 H at 1.08 to 1.09 Å, 1 N at 1.33 Å and 1 C at 1.39 Å (N–C–C 121 to 123°)", "C4, C5, C7 and C8": "1 H at 1.08 Å and 2 C at 1.38 to 1.39 Å (C–C–C 117 to 118°)", "N1 and N2": "1 N at 1.32 Å, 1 C at 1.33 Å (N–N–C 122 to 123°) and 1 Pd at 2.01 Å", "N3 and N4": "1 N at 1.32 Å and 1 C at 1.33 Å (N–N–C 118°)", "H1, H2, H3, H4, H5, H6, H7 and H8": "1 C at 1.08 to 1.09 Å", "Cl1 and Cl2": "1 Pd at 2.31 to 2.32 Å"}, "lowest_mixture_of_other_formulas": [{"formula": "NH4Cl", "space_group": "P-43m", "share_of_atoms": 0.522, "formation_energy_eV_per_atom": -0.706, "structure_is_from": "the Materials Project"}, {"formula": "C", "share_of_atoms": 0.348}, {"formula": "N2", "space_group": "P4_2/mnm", "share_of_atoms": 0.087, "formation_energy_eV_per_atom": -0.047, "structure_is_from": "the Materials Project"}, {"formula": "Pd", "share_of_atoms": 0.043}], "energy_above_that_mixture_meV_per_atom": 332}, "measured": ["Measured at 150 K: a = 7.991 Å, b = 8.427 Å, c = 9.617 Å, α = 84.61°, β = 67.68° and γ = 63.13° (Acta Crystallographica E, 2014; COD 2239110). The relaxed volume is 3.5% smaller. In the measured cell, the relaxed fractional coordinates put every atom but H within 0.07 Å of its measured place, and every H within 0.21 Å. A measured place of H is often rough, above all where it was found with X-rays, which hardly see H and put it too near the atom that it is bonded to.", "Measured: volume 11.57 Å³/atom (150 K, diffraction)."], "notes_on_the_results": {"notes": ["DFT reaches this structure both by itself and after a learned potential has taken the relaxation's first steps. No distortion of lower symmetry was looked for, except any that an order of spins or orbitals brings, so the crystal may be unstable against one.", "The strongest bonds, judged by their lengths, form separate PdC₈N₄H₈Cl₂ groups, and the shortest contact between those is N–H at 2.39 Å. Between atoms other than H it is C–C at 3.25 Å.", "No moments survive from a start with parallel spins.", "The band gap is indirect, from the zone-boundary point k = (0, 0.5, 0) to the zone-boundary point k = (0, 0, 0.5). The least direct gap lies at the zone-boundary point k = (0, 0, 0.5). Here k is in the reciprocal axes of the conventional cell."]}, "run_times": {"relaxation_and_ground_state": ["The learned potential PET-MAD, first guess at the structure, which DFT may not use (46 atoms): 31 s on 4 vCPUs (AMD EPYC).", "r²SCAN+rVV10 single point, 2 runs (46 atoms, 18 k-points, spin-polarised): 10 s each on 16 vCPUs (AMD EPYC).", "r²SCAN+rVV10 relaxation, 5 runs (46 atoms): from 13 s (3×3×3 k-mesh, 2 steps) to 25 s (80 k-points, 2 steps) on 16 vCPUs (AMD EPYC), summing to 94 s.", "r²SCAN+rVV10 single point with band energies, 2 runs (46 atoms, 3×3×3 k-mesh): 15 s (bands at 37 k-points) and 24 s (bands at 92 k-points) on 16 vCPUs (AMD EPYC).", "Together these used 43 vCPU-minutes."]}}